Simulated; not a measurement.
{"formula": "KSnSb", "space_group": "P6_3mc", "property": "electric field gradients and quadrupole couplings", "method": {"name": "r²SCAN+rVV10", "program": "dft", "known_error": "In our tests on 74 crystals, 83 quadrupole couplings of various elements lay typically 10% from the measured ones, and within 25% four times in five, though small ones can be far off."}, "notes": ["The gradients are for atoms at rest. Vzz is the tensor's principal value of largest size. A coupling is the size of eQVzz/h, for the isotope's tabulated quadrupole moment Q (Stone, IAEA, INDC(NDS)-0833, 2021).", "Spin–orbit coupling is left out, which can move the gradients at and beside Sn and Sb. In our tests it moved some heavy elements' by next to nothing, and Bi's in Bi₂Se₃ by over half.", "The remaining notes are on the crystal's structure and ground state.", "Without spin–orbit coupling, a narrow gap in r²SCAN+rVV10 of a compound of Sb, Te, Hg or Tl can be too wide as well as too narrow.", "With spin–orbit coupling a gap in r²SCAN+rVV10 is usually too narrow, so it needn't be nearer the real one than the gap without."], "values": {"sites": {"K": {"Vzz_1e21_V_per_m2": -0.64, "asymmetry": 0.0, "isotope": "39K", "quadrupole_coupling_size_MHz": 0.94, "highest_NQR_line_MHz": 0.47}, "Sn": {"Vzz_1e21_V_per_m2": -13.8, "asymmetry": 0.0}, "Sb": {"Vzz_1e21_V_per_m2": -13.0, "asymmetry": 0.0, "Vzz_axis": "along c", "isotope": "121Sb", "quadrupole_coupling_size_MHz": 171, "highest_NQR_line_MHz": 51.3}}}, "structure": {"cell": {"a": 4.381, "c": 12.975}, "sites": [["K", "2b", "1/3", "2/3", 0], ["Sn", "2a", 0, 0, 0.2009], ["Sb", "2b", "1/3", "2/3", 0.3106]], "relaxed_in": "r²SCAN+rVV10", "starting_structure": "a measured one from the Crystallography Open Database"}, "ground_state": {"method": "r²SCAN+rVV10", "program": "dft", "energy_above_hull_meV_per_atom": 0, "magnetic_order": "none"}, "notes_on_the_results": {"notes": ["By Löwdin's projections, Sb's p orbital along the axis of Vzz holds 1.39 electrons, and the two across it 1.14 each on average. These counts move charge from anions to cations, so they compare only between sites with like neighbours, and to about 0.03 electron. In our tests such counts followed large changes of a gradient, but not always those of about 10%."]}, "run_times": {"this_property": ["r²SCAN+rVV10 single point with electric field gradients (6 atoms, 243 k-points): 15 s on 4 vCPUs (AMD EPYC).", "r²SCAN+rVV10 single point (6 atoms, 243 k-points): 15 s on 4 vCPUs (AMD EPYC).", "Together these used 2.0 vCPU-minutes."]}}